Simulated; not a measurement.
{"formula": "ScMgPt", "space_group": "Pnma", "property": "optical response and colour of a metal", "method": {"name": "r²SCAN", "program": "dft", "known_error": "In our tests on 21 metals, its reflectance near 633 nm missed the measured one by 4 percentage points in the median, but by 19 to 28 in copper, TiN and AuAl₂, and in an earlier test by 38 in VN."}, "notes": ["The spectrum is that of independent particles, without local fields or spin–orbit coupling. The free electrons' damping isn't calculated, but taken as 0.1 eV. The transitions between bands are smeared by 0.1 eV, and their lifetimes, which would smooth peaks and dips, are left out.", "A reflectance is a flat surface's at normal incidence, and the colour is that of its mirror reflection in daylight. They and ε are means over polarisations. The film is free-standing and has that mean ε, and the sunlight is AM1.5G. The sphere is far smaller than the wavelength, and a value for a range is a mean over photon energy.", "The lowest plasmon is taken as the first energy at which ε₁ rises through zero with an ε₂ under 2, or under 5 if that zero is sharp. The strongest peak of energy loss can lie far higher. Over 8 eV ε₁ often grazes zero, so the plasmon can be many eV wide, and another zero could have counted. Its energy hasn't been tested against measurement."], "structure": {"cell": {"a": 6.659, "b": 4.12, "c": 8.285}, "sites": [["Sc", "4c", 0.035, 0.25, 0.1702], ["Mg", "4c", 0.1384, 0.25, 0.5604], ["Pt", "4c", 0.2367, 0.25, 0.8746]], "relaxed_in": "r²SCAN", "starting_structure": "a calculated one from the Alexandria database"}, "values": {"unscreened_plasma_energy_of_free_electrons_eV": 3.68, "least_unscreened_plasma_energy_over_polarisations_eV": 2.89, "polarisation_of_plasmon_and_onset": "along b", "lowest_plasmon_eV": 11.58, "interband_onset_eV": null, "reflectance_percent": {"450 nm": 51, "550 nm": 58, "633 nm": 61, "650 nm": 62}, "permittivity_at_633_nm": {"ε1": -7.7, "ε2": 17}, "interband_ε2": {"0.5 eV": 78, "0.75 eV": 56, "1 eV": 40, "1.25 eV": 33, "1.5 eV": 25, "2 eV": 17, "3 eV": 7.6, "5 eV": 6.6}, "plasmonic_quality_−ε1/ε2_at_633_nm": 0.45, "colour_CIELAB": {"L*": 81, "a*": -1, "b*": 7, "C*": 7}, "sunlight_absorbed_by_an_opaque_piece_percent": 38, "daylight_through_a_10_nm_film_percent": 29, "width_of_hyperbolic_range_eV": 0.0, "absorption_of_a_small_sphere_in_water_um2_per_um3": {"400 to 700 nm": 24, "700 to 1350 nm": 4.7}, "mean_interband_ε2_from_800_to_2500_nm": 44}, "ground_state": {"method": "r²SCAN", "program": "dft", "energy_above_hull_meV_per_atom": 0, "magnetic_order": "none"}, "notes_on_the_results": {"notes": ["The free electrons' plasma energy is 3.68 eV (3.5 along a, 4.4 along b and 2.9 along c). The plasmon is given for light polarised along b, where the crystal conducts best. That polarisation's ε₁ first rises through zero at 3.12 eV, but with an ε₂ of 7.5 that is too damped to count as a plasmon. The lowest zero that is sharp, or has little loss, is the plasmon at 11.58 eV.", "Up to 8 eV, the mean ε₂ of the transitions between bands has a local peak of 11 at 3.9 eV. For light polarised along b, the ε₂ of the transitions between bands is already over 1 at 0.3 eV, the lowest energy that is looked at, so no onset is given. A clear window, in which it stays under 1 just above the plasmon, is looked for only where the plasmon lies under 5 eV.", "At 633 nm, depending on the polarisation, it reflects 58% along a, 64% along b and 63% along c, a contrast of 7 points by the unrounded values.", "Between 0.5 and 5 eV, a small sphere of it in water absorbs with its most prominent peak at 3.09 eV, where its cross-section for each volume is 42 μm² per μm³ and ε is −1.9 + 6.2i for the polarisation that absorbs most. By 5 eV that cross-section has risen further, to 77. The sphere's plasmon needs ε₁ near −3.5 and a small ε₂.", "From 0.39 eV to 1.04 eV, ε₁ is negative for one polarisation and positive for another, and that is the widest of several such stretches. But to count as hyperbolic it has to be larger in size than ε₂ in both, and no such range is 0.05 eV wide. Within that stretch it comes nearest at 0.82 eV, where ε is −35 + 64i along a, −20 + 43i along b and 7.1 + 49i along c."]}, "run_times": {"this_property": ["r²SCAN single point with independent-particle optics (12 atoms, 280 k-points, 140-point k-mesh for the optics, 187 bands, k·p interpolation between the k-points): 2.9 min on 4 vCPUs (Intel Xeon)."]}}